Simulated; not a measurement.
{"formula": "Ni4GaAl3", "space_group": "P4/mmm", "property": "electric field gradients and quadrupole couplings", "method": {"name": "r²SCAN", "program": "our DFT code", "known_error": "In our tests on 74 crystals, 83 quadrupole couplings of various elements lay typically 10% from the measured ones, and within 25% four times in five, though small ones can be far off."}, "notes": ["The gradients are for atoms at rest. Vzz is the tensor's principal value of largest size. A coupling is the size of eQVzz/h, for the isotope's tabulated quadrupole moment Q (Stone, IAEA, INDC(NDS)-0833, 2021). A site's number counts its element's sites in the structure's order."], "caution": "Some of these results are doubtful; see the notes after them.", "structure": {"cell": {"a": 2.872, "c": 11.423}, "sites": [["Ni", "2g", 0, 0, 0.1255], ["Ni", "2g", 0, 0, 0.3751], ["Ga", "1c", 0.5, 0.5, 0], ["Al", "1d", 0.5, 0.5, 0.5], ["Al", "2h", 0.5, 0.5, 0.2505]], "relaxed_in": "r²SCAN", "starting_structure": "a calculated one from the Alexandria database"}, "values": {"sites": {"Ni1": {"Vzz_1e21_V_per_m2": -0.2, "asymmetry": 0.0, "isotope": "61Ni", "quadrupole_coupling_size_MHz": 0.8, "highest_NQR_line_MHz": 0.4}, "Ni2": {"Vzz_1e21_V_per_m2": null}, "Ga": {"Vzz_1e21_V_per_m2": -1.21, "asymmetry": 0.0, "isotope": "69Ga", "quadrupole_coupling_size_MHz": 4.99, "highest_NQR_line_MHz": 2.49}, "Al1": {"Vzz_1e21_V_per_m2": -0.03}, "Al2": {"Vzz_1e21_V_per_m2": 0.21, "asymmetry": 0.0, "Vzz_axis": "along c", "isotope": "27Al", "quadrupole_coupling_size_MHz": 0.735, "highest_NQR_line_MHz": 0.221}}}, "ground_state": {"method": "r²SCAN", "program": "our DFT code", "energy_above_hull_meV_per_atom": 8, "magnetic_order": "none"}, "notes_on_the_results": {"notes": ["In 10²¹ V/m², Vzz comes out as under 0.005 in size at Ni2. That isn't given as a value, since it changes much with the k-points.", "By Löwdin's projections, Al1's p orbital along the axis of Vzz holds 0.82 electrons, and the two across it 0.82 each on average; Al2's p orbital along the axis of Vzz holds 0.81 electrons, and the two across it 0.82 each on average. These counts move charge from anions to cations, so they compare only between sites with like neighbours, and to about 0.03 electron. In our tests an imbalance of under 0.2 electron followed the gradient poorly.", "The gradient at Ni1 is less sure than the known error says. In our repeats of gradients over 0.3 × 10²¹ V/m² that passed our other checks, our DFT code's and VASP's sizes differed by over a quarter at 17 of 48 sites of Ni and 12 of 44 of Ir, against 4% of all others.", "At Ni1 and Ga, a coarser mesh of k-points may change the gradient by up to a quarter, or by 0.04 × 10²¹ V/m² where it is small.", "At Al1 the asymmetry comes out as 0.00, with Vzz along c, and 27Al's coupling and highest NQR line as 0.093 and 0.028 MHz. Only Vzz is given as a value, and it shows only that the gradient is near zero, since in a metal so small a one may be mostly the k-mesh's noise."]}, "run_times": {"this_property": ["Our DFT code, r²SCAN single point with electric field gradients (8 atoms, 3,920 k-points): 13 s on 16 vCPUs (AMD EPYC).", "Our DFT code, r²SCAN single point with electric field gradients (8 atoms, 1,936 k-points): 28 s on 4 vCPUs (AMD EPYC).", "Our DFT code, r²SCAN single point (8 atoms, 864 k-points): 17 s on 4 vCPUs (AMD EPYC).", "Together these used 6.5 vCPU-minutes."]}}